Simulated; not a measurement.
{"formula": "MgGeN2", "space_group": "Pna2_1", "property": "Seebeck coefficient against doping and temperature", "of": {"carriers": "electrons"}, "method": {"name": "Boltzmann equation at a constant relaxation time, on HSE06's bands with spin–orbit coupling, as our own script fitted them to its levels and r²SCAN's", "program": "The DFT code and BoltzTraP2 26.3.1", "known_error": "In our only tests with gaps over 1 eV in r²SCAN, on three oxides and TiCoSb, whose gaps reach 2.2 eV, it fell short of all 14 measured coefficients, typically by a third."}, "notes": ["BoltzTraP2 interpolated the bands from 123 k-points that symmetry leaves distinct, and misses further points near the edges by about 2 meV.", "Each mass is that of one parabolic band with as many electrons and the same conductivity or Seebeck coefficient.", "The values without an axis are for grains of all orientations side by side.", "While one sign of carrier conducts, the coefficient depends on how the relaxation time changes with energy, and not on its length. The second set of values has scattering in proportion to the density of states, which in doped crystals missed measurements by more, nearly always falling short, and sometimes had the wrong sign.", "The highest power factor is sought among the dopings of 10¹⁷ to 10²¹ per cm³ that give the coefficient the carriers' own sign, and leave the Fermi level within 0.5 eV of the gap.", "Doping only moves the Fermi level in the static crystal's bands, which is crude at 10²¹ per cm³. Phonon drag and polarons are left out, and whether the crystal can be so doped or so heated isn't calculated.", "The remaining notes are on the crystal's structure and ground state.", "The gap in r²SCAN is typically 20 to 30% too narrow, by our tests."], "caution": "Some of these results are doubtful; see the notes after them.", "structure": {"cell": {"a": 5.498, "b": 6.606, "c": 5.171}, "sites": [["Mg", "4a", 0.0849, 0.1234, 0], ["Ge", "4a", 0.0736, 0.6258, 0.0078], ["N", "4a", 0.0598, 0.6066, 0.3673], ["N", "4a", 0.1006, 0.1439, 0.406]], "relaxed_in": "r²SCAN", "starting_structure": "a calculated one from the Materials Project"}, "values": {"net_doping_per_cm3": [1e+18, 1e+19, 1e+20, 1e+21], "seebeck_coefficient_microvolt_per_K": {"300 K": [-323, -143, -38, null], "600 K": [-413, -222, -75, null], "900 K": [-467, -272, -107, null]}, "seebeck_coefficient_with_scattering_by_density_of_states_microvolt_per_K": {"300 K": [-274, -106, -21, null], "600 K": [-363, -176, -43, null], "900 K": [-415, -222, -66, null]}, "seebeck_coefficient_by_axis_microvolt_per_K": {"a": {"300 K": [-323, -143, -38, null], "600 K": [-413, -222, -75, null], "900 K": [-467, -273, -107, null]}, "b": {"300 K": [-323, -143, -38, null], "600 K": [-413, -222, -75, null], "900 K": [-467, -273, -107, null]}, "c": {"300 K": [-323, -143, -38, null], "600 K": [-413, -222, -74, null], "900 K": [-466, -272, -107, null]}}, "conductivity_over_relaxation_time_1e18_per_ohm_m_s": {"300 K": [0.1, 1.0, 9.2, null], "600 K": [0.1, 0.99, 9.1, null], "900 K": [0.097, 0.96, 8.9, null]}, "conductivity_over_relaxation_time_by_axis_1e18_per_ohm_m_s": {"a": {"300 K": [0.11, 1.0, 9.4, null], "600 K": [0.1, 1.0, 9.3, null], "900 K": [0.099, 0.98, 9.1, null]}, "b": {"300 K": [0.1, 0.99, 8.9, null], "600 K": [0.097, 0.96, 8.8, null], "900 K": [0.093, 0.93, 8.6, null]}, "c": {"300 K": [0.11, 1.0, 9.3, null], "600 K": [0.1, 1.0, 9.2, null], "900 K": [0.098, 0.98, 9.0, null]}}, "fermi_level_above_the_conduction_band_bottom_eV": {"300 K": [-0.03, 0.05, 0.28, null], "600 K": [-0.12, 0.02, 0.27, null], "900 K": [-0.23, -0.04, 0.25, null]}, "conductivity_mass_in_electron_masses": {"300 K": [0.27, 0.27, 0.31, null], "600 K": [0.28, 0.28, 0.31, null], "900 K": [0.29, 0.29, 0.32, null]}, "seebeck_mass_in_electron_masses": {"300 K": [0.26, 0.27, 0.28, null], "600 K": [0.27, 0.27, 0.28, null], "900 K": [0.27, 0.27, 0.28, null]}, "highest_power_factor_over_relaxation_time_1e10_W_per_m_K2_s": {"300 K": 2.1, "600 K": 5.8, "900 K": 10}, "doping_at_that_power_factor_per_cm3": {"300 K": 1e+19, "600 K": 3e+19, "900 K": 6e+19}, "seebeck_coefficient_at_that_power_factor_microvolt_per_K": {"300 K": -131, "600 K": -136, "900 K": -135}, "gap_of_these_bands_eV": 4.14}, "ground_state": {"method": "r²SCAN", "program": "dft", "energy_above_hull_meV_per_atom": 0, "magnetic_order": "none"}, "notes_on_the_results": {"notes": ["The bands are r²SCAN's, corrected by a fit to HSE06's own levels at 40 k-points. Near the edges the fit misses a point that is left out of it by about 2 meV, on average.", "The bands have a gap of 4.14 eV, against a gap of 3.35 eV in r²SCAN with spin–orbit coupling.", "Within 0.3 eV of their bottom, the conduction bands have minima at Γ (one valley).", "A null Seebeck coefficient at one doping is where the Fermi level would lie over 0.5 eV beyond the gap, which wasn't calculated.", "The remaining notes are on the crystal's structure and ground state.", "An estimate puts this formula's other structure higher. It rests on a stored DFT result in the DFT code's r²SCAN+rVV10, shifted by a fit to the scale of the DFT code's r²SCAN. Only the shift depends on a structure that a learned potential relaxed."]}, "run_times": {"this_property": ["r²SCAN+SOC single point with band energies, 4 runs (16 atoms, 54 k-points): from 29 s (bands at 40 k-points) to 93 s (bands at 45 k-points) on 16 vCPUs, summing to 4.2 min.", "Gaussian-process model of a hybrid's correction to the bands, 3 runs: 1 to 2 s each on 4 vCPUs (Intel Xeon), summing to 4 s.", "HSE06+SOC single point with band energies, 2 runs (16 atoms, 24 k-points, light settings): 4.5 min (bands at 12 k-points) and 14 min (bands at 18 k-points) on 16 vCPUs (AMD EPYC).", "BoltzTraP2, band interpolation and Boltzmann transport (16 atoms, 18 bands, 123 irreducible k-points): 6 s on 4 vCPUs (Intel Xeon).", "BoltzTraP2, band interpolation and search for valleys (16 atoms, 18 bands, 123 irreducible k-points): 3 s on 4 vCPUs (Intel Xeon).", "Together these used 6.1 vCPU-hours."]}}